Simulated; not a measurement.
{"formula": "C20H24Br2N8O6S2", "space_group": "P-1", "property": "orbital make-up of the electronic states", "method": {"name": "r²SCAN+rVV10, with Löwdin's projections of the states", "program": "our DFT code", "known_error": "In our tests on 61 crystals, our DFT code and VASP agreed within 0.05 eV on a centre and 1 point on a share nine times in ten, but another choice of orbitals often changes a share by 10 to 60% of itself, and typically moves a centre by 0.1 eV, or by 0.3 for an early metal's d and 0.7 for a metal's p."}, "notes": ["Our DFT code projects the states on free atoms' orbitals, made orthogonal by Löwdin's method, and our own script averages over energy, so counts and shares are approximate.", "A shell's centre is the mean energy of the middle 80% of its filled states, over all its element's atoms, and its marks are the means around their 10% and 90% points. Its count includes its share of the bonds, so a formally empty shell has one too.", "Energies are from the valence-band top, and states are counted down to −12 eV. A shell may have gaps between its marks, so its centre is a mean and needn't be a level. Weight in a distant band can pull a mark far out, and the centre too.", "The shares of the highest filled and the lowest empty state are means over any states that are degenerate with them. Those within 0.3 eV can differ, since a flatter band nearby can outweigh that state.", "The rest of the states lies in shells that aren't named, such as most elements' outer s, or in no orbital, as between the atoms.", "These states are calculated without spin–orbit coupling, which would split Br 4p.", "The remaining notes are on the crystal's structure and ground state.", "In a crystal of molecules, the gap in r²SCAN+rVV10 was typically 35 to 45% narrower than by G₀W₀ in our tests."], "caution": "Some of these results are doubtful; see the notes after them.", "values": {"filled_shells": {"C 2p": {"electrons_per_atom": 2.7, "centre_eV": -5.01, "lower_mark_eV": -9.7, "upper_mark_eV": -1.2}, "H 1s": {"electrons_per_atom": 0.6, "centre_eV": -6.95, "lower_mark_eV": -10.5, "upper_mark_eV": -3.6}, "O 2p": {"electrons_per_atom": 4.9, "centre_eV": -3.54, "lower_mark_eV": -7.3, "upper_mark_eV": -1.4}, "N 2p": {"electrons_per_atom": 3.9, "centre_eV": -5.33, "lower_mark_eV": -10.0, "upper_mark_eV": -0.9}, "S 3p": {"electrons_per_atom": 1.4, "centre_eV": -6.94, "lower_mark_eV": -9.8, "upper_mark_eV": -4.7}, "Br 4p": {"electrons_per_atom": 5.0, "centre_eV": -2.43, "lower_mark_eV": -5.6, "upper_mark_eV": -0.9}}, "shares_within_0.3_eV_of_the_valence_band_top_percent": {"N 2p": 67, "C 2p": 11, "H 1s": 2, "Br 4p": 1, "the rest": 19}, "shares_within_0.3_eV_of_the_conduction_band_bottom_percent": {"C 2p": 49, "N 2p": 45, "O 2p": 3, "S 3p": 1, "the rest": 3}, "shares_of_the_highest_filled_state_percent": {"N 2p": 67, "C 2p": 12, "H 1s": 1, "Br 4p": 1, "the rest": 19}, "shares_of_the_lowest_empty_state_percent": {"C 2p": 50, "N 2p": 44, "O 2p": 3, "S 3p": 1, "the rest": 3}}, "structure": {"cell": {"a": 6.195, "b": 7.158, "c": 14.878, "alpha": 90.9, "beta": 101.46, "gamma": 92.41}, "sites": [["C", "2i", 0.0334, 0.2247, 0.2398], ["C", "2i", 0.0656, 0.1566, 0.1565], ["C", "2i", 0.1045, 0.9486, 0.9011], ["C", "2i", 0.1685, 0.8122, 0.734], ["C", "2i", 0.2788, 0.5435, 0.9811], ["C", "2i", 0.3048, 0.9858, 0.8741], ["C", "2i", 0.337, 0.9182, 0.79], ["C", "2i", 0.3751, 0.4768, 0.9108], ["C", "2i", 0.4043, 0.5656, 0.0692], ["C", "2i", 0.4309, 0.7698, 0.4077], ["H", "2i", 0.1078, 0.5793, 0.9661], ["H", "2i", 0.1635, 0.3078, 0.2841], ["H", "2i", 0.1699, 0.9146, 0.4304], ["H", "2i", 0.1735, 0.5768, 0.403], ["H", "2i", 0.2186, 0.1865, 0.1336], ["H", "2i", 0.2674, 0.3251, 0.5985], ["H", "2i", 0.2739, 0.0845, 0.5801], ["H", "2i", 0.2782, 0.4584, 0.8419], ["H", "2i", 0.3848, 0.048, 0.4009], ["H", "2i", 0.4347, 0.0654, 0.9202], ["H", "2i", 0.4308, 0.486, 0.4081], ["H", "2i", 0.4917, 0.9463, 0.7684], ["O", "2i", 0.0764, 0.8459, 0.5585], ["O", "2i", 0.1156, 0.5311, 0.6188], ["O", "2i", 0.4402, 0.7396, 0.6268], ["N", "2i", 0.0908, 0.0185, 0.9885], ["N", "2i", 0.3097, 0.9204, 0.405], ["N", "2i", 0.3392, 0.5995, 0.4112], ["N", "2i", 0.3564, 0.2098, 0.5953], ["S", "2i", 0.203, 0.7251, 0.6261], ["Br", "2i", 0.2722, 0.6593, 0.1647]], "relaxed_in": "r²SCAN+rVV10", "starting_structure": "a measured one from the Crystallography Open Database"}, "ground_state": {"method": "r²SCAN+rVV10", "program": "our DFT code", "energy_above_hull_meV_per_atom": 221, "magnetic_order": "none"}, "notes_on_the_results": {"notes": ["What a shell has below the lowest energy that is counted, as in the 2s bands of N, O and F, is left out, so its count can be short. That limit may run through a band here, so the marks and centres of H 1s may depend on it.", "The remaining notes are on the crystal's structure and ground state.", "Its volume ends 5% smaller than in the measured structure from which it began. The calculation leaves out thermal and zero-point expansion."]}, "run_times": {"this_property": ["Our DFT code, r²SCAN+rVV10 single point with density of states (62 atoms, 48 k-points, 288-point k-mesh for the density of states): 3.2 min on 16 vCPUs (Intel Xeon)."]}}